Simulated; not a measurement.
{"formula": "C12H13Cl3N4O", "space_group": "P-1", "property": "orbital make-up of the electronic states", "method": {"name": "r²SCAN+rVV10, with Löwdin's projections of the states", "program": "our DFT code", "known_error": "In our tests on 61 crystals, our DFT code and VASP agreed within 0.05 eV on a centre and 1 point on a share nine times in ten, but another choice of orbitals often changes a share by 10 to 60% of itself, and typically moves a centre by 0.1 eV, or by 0.3 for an early metal's d and 0.7 for a metal's p."}, "notes": ["Our DFT code projects the states on free atoms' orbitals, made orthogonal by Löwdin's method, and our own script averages over energy, so counts and shares are approximate.", "A shell's centre is the mean energy of the middle 80% of its filled states, over all its element's atoms, and its marks are the means around their 10% and 90% points. Its count includes its share of the bonds, so a formally empty shell has one too.", "Energies are from the valence-band top, and states are counted down to −12 eV. A shell may have gaps between its marks, so its centre is a mean and needn't be a level. Weight in a distant band can pull a mark far out, and the centre too.", "The shares of the highest filled and the lowest empty state are means over any states that are degenerate with them. Those within 0.3 eV can differ, since a flatter band nearby can outweigh that state.", "The rest of the states lies in shells that aren't named, such as most elements' outer s, or in no orbital, as between the atoms."], "caution": "Some of these results are doubtful; see the notes after them.", "structure": {"cell": {"a": 5.891, "b": 11.378, "c": 11.494, "alpha": 111.74, "beta": 98.71, "gamma": 96.07}, "sites": [["C", "2i", 0.0167, 0.2455, 0.4886], ["C", "2i", 0.0187, 0.2932, 0.9707], ["C", "2i", 0.0607, 0.2904, 0.3953], ["C", "2i", 0.1262, 0.1477, 0.5035], ["C", "2i", 0.217, 0.24, 0.3199], ["C", "2i", 0.2788, 0.0955, 0.427], ["C", "2i", 0.2922, 0.6254, 0.438], ["C", "2i", 0.3343, 0.1425, 0.335], ["C", "2i", 0.4024, 0.6132, 0.3366], ["C", "2i", 0.3962, 0.0073, 0.7204], ["C", "2i", 0.4136, 0.4543, 0.7076], ["C", "2i", 0.4566, 0.8594, 0.8333], ["H", "2i", 0.026, 0.6354, 0.6195], ["H", "2i", 0.0747, 0.6875, 0.1073], ["H", "2i", 0.0879, 0.1119, 0.5746], ["H", "2i", 0.2495, 0.2774, 0.249], ["H", "2i", 0.3135, 0.981, 0.6203], ["H", "2i", 0.2606, 0.0242, 0.7762], ["H", "2i", 0.3163, 0.5871, 0.5113], ["H", "2i", 0.3539, 0.0164, 0.4373], ["H", "2i", 0.3065, 0.897, 0.8677], ["H", "2i", 0.3952, 0.1086, 0.0852], ["H", "2i", 0.3552, 0.4347, 0.7866], ["H", "2i", 0.4142, 0.7546, 0.7954], ["H", "2i", 0.4787, 0.9031, 0.248], ["O", "2i", 0.3253, 0.5265, 0.665], ["N", "2i", 0.1539, 0.7391, 0.3304], ["N", "2i", 0.1407, 0.7043, 0.4318], ["N", "2i", 0.3116, 0.6846, 0.2748], ["N", "2i", 0.4959, 0.0964, 0.2651], ["Cl", "2i", 0.0707, 0.6161, 0.8874], ["Cl", "2i", 0.0577, 0.8739, 0.0665], ["Cl", "2i", 0.3222, 0.336, 0.9844]], "relaxed_in": "r²SCAN+rVV10", "starting_structure": "a measured one from the Crystallography Open Database"}, "values": {"filled_shells": {"C 2p": {"electrons_per_atom": 2.7, "centre_eV": -5.99, "lower_mark_eV": -9.9, "upper_mark_eV": -2.1}, "H 1s": {"electrons_per_atom": 0.7, "centre_eV": -6.43, "lower_mark_eV": -10.3, "upper_mark_eV": -3.3}, "O 2p": {"electrons_per_atom": 4.6, "centre_eV": -4.64, "lower_mark_eV": -7.8, "upper_mark_eV": -1.8}, "N 2p": {"electrons_per_atom": 2.9, "centre_eV": -5.32, "lower_mark_eV": -9.5, "upper_mark_eV": -1.7}, "Cl 3p": {"electrons_per_atom": 4.9, "centre_eV": -4.27, "lower_mark_eV": -7.7, "upper_mark_eV": -3.0}}, "shares_within_0.3_eV_of_the_valence_band_top_percent": {"C 2p": 49, "N 2p": 40, "H 1s": 9, "O 2p": 1, "the rest": 1}, "shares_within_0.3_eV_of_the_conduction_band_bottom_percent": {"C 2p": 62, "O 2p": 21, "N 2p": 12, "H 1s": 1, "Cl 3p": 1, "the rest": 4}, "shares_of_the_highest_filled_state_percent": {"C 2p": 50, "N 2p": 41, "H 1s": 8, "the rest": 1}, "shares_of_the_lowest_empty_state_percent": {"C 2p": 60, "O 2p": 20, "N 2p": 14, "H 1s": 1, "the rest": 5}}, "ground_state": {"method": "r²SCAN+rVV10", "program": "our DFT code", "energy_above_hull_meV_per_atom": 383, "magnetic_order": "none"}, "notes_on_the_results": {"notes": ["What a shell has below the lowest energy that is counted, as in the 2s bands of N, O and F, is left out, so its count can be short. That limit may run through a band here, so the marks and centres of H 1s may depend on it.", "The remaining notes are on the crystal's structure and ground state.", "Its volume ends 8% smaller and its cell's c ends 6% shorter than in the measured structure from which it began. The calculation leaves out thermal and zero-point expansion.", "In our tests on crystals of molecules, so narrow a gap in r²SCAN+rVV10 was typically 25 to 40% narrower than HSE06's, which may itself be too narrow."]}, "run_times": {"this_property": ["Our DFT code, r²SCAN+rVV10 single point with density of states (66 atoms, 45 k-points, 360-point k-mesh for the density of states): 5.7 min on 16 vCPUs (Intel Xeon)."]}}